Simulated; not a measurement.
{"series": "The resistivity of Pt in place of an atom in conductors for wiring (those whose own defects typically add over 60 µΩ·cm per at.%)", "what_changes": "the conductor, and the site in a compound", "about": "These values are gathered from the members' own records, and the series may have further members that aren't given here. A pair of members is compared in the methods that have both. The methods disagree on it if two put it in opposite orders, each by more than any stated margin, and it's otherwise too close to tell if one is within that margin. Signs are counted likewise. A percentage is null where the mean size is within the margin. Agreement between methods doesn't show that they're right.", "quantities": [{"quantity": "the added resistivity in the dilute limit, in µΩ·cm per at.%, as a mean over directions", "methods_and_checks": ["The cold residual resistivity of a lone relaxed defect, by plane-wave PAW DFT, with no spin–orbit coupling. This method passed its lab check on elemental metals. The main method differed from the measured residual resistivities of 67 solutes and vacancies, in 12 elemental metals, by 30% on average, where our limit for passing is 35%. The 6 vacancies were off by a factor of 1.6 on average (5 too high), and the 12 solutes in cobalt by a factor of 1.6 on average (11 too low). The worst was a magnetic solute, too low by a factor of 4.9 in r²SCAN, but within a quarter in three other functionals. The main method differed from 6 less certain values, among them Ru's only two, by a factor of 2.3 on average. We found no measurement for Rh, Ir or a compound."], "members": [{"member": "CoSi: Pt on the Co site", "note": "Its final runs have a smearing of 0.03 eV, in place of our usual 0.1, unless this note says otherwise. Defects add very much in this crystal, as they do in semimetals. The value is only the slope at vanishing concentration, with the pure, cold crystal's Fermi level. A whole at.% would shift and blur the bands, and may add far less, as it may at room temperature. The small cell's value is 36% higher, so the large one's may not have converged. In r²SCAN, PBEsol, RPBE and LAK the program warns that the defect's disturbance fills the supercell.", "r²SCAN": 48.7, "PBEsol": 43.0, "RPBE": 41.7, "LAK": 53.8}, {"member": "CoSi: Pt on the Si site", "note": "Its final runs have a smearing of 0.03 eV, in place of our usual 0.1, unless this note says otherwise. Defects add very much in this crystal, as they do in semimetals. The value is only the slope at vanishing concentration, with the pure, cold crystal's Fermi level. A whole at.% would shift and blur the bands, and may add far less, as it may at room temperature. The small cell's value is 38% higher, so the large one's may not have converged. In r²SCAN its runs keep a smearing of 0.1 eV, since with 0.03 a fifth or more of the host's atoms have a moment, so the value may depend on the smearing, even by half or more. It has a moment only in r²SCAN, and r²SCAN tends to overstate metals' moments.", "r²SCAN": 796.0, "PBEsol": 432.0, "RPBE": 454.0}, {"member": "MoSi2: Pt on the Mo site", "note": "Defects add very much in this crystal, as they do in semimetals. The value is only the slope at vanishing concentration, with the pure, cold crystal's Fermi level. A whole at.% would shift and blur the bands, and may add far less, as it may at room temperature. In r²SCAN, PBEsol and LAK the program warns that the defect's disturbance fills the supercell.", "r²SCAN": 169.0, "PBEsol": 140.0, "RPBE": 146.0, "LAK": 213.0}, {"member": "MoSi2: Pt on the Si site", "note": "Defects add very much in this crystal, as they do in semimetals. The value is only the slope at vanishing concentration, with the pure, cold crystal's Fermi level. A whole at.% would shift and blur the bands, and may add far less, as it may at room temperature. In r²SCAN, PBEsol, RPBE and LAK the program warns that the defect's disturbance fills the supercell.", "r²SCAN": 243.0, "PBEsol": 200.0, "RPBE": 213.0, "LAK": 298.0}, {"member": "RhSi: Pt on the Rh site", "note": "Defects add very much in this crystal, as they do in semimetals. The value is only the slope at vanishing concentration, with the pure, cold crystal's Fermi level. A whole at.% would shift and blur the bands, and may add far less, as it may at room temperature. The small cell's value is 24% lower, so the large one's may not have converged.", "r²SCAN": 37.8, "PBEsol": 37.5, "RPBE": 38.5, "LAK": 39.4}, {"member": "RhSi: Pt on the Si site", "note": "Defects add very much in this crystal, as they do in semimetals. The value is only the slope at vanishing concentration, with the pure, cold crystal's Fermi level. A whole at.% would shift and blur the bands, and may add far less, as it may at room temperature.", "r²SCAN": 281.0, "PBEsol": 282.0, "RPBE": 301.0, "LAK": 290.0}, {"member": "TiSi: Pt on the Si site", "note": "Defects add very much in this crystal, as they do in semimetals. The value is only the slope at vanishing concentration, with the pure, cold crystal's Fermi level. A whole at.% would shift and blur the bands, and may add far less, as it may at room temperature.", "r²SCAN": 134.0, "PBEsol": 118.0, "RPBE": 125.0, "LAK": 140.0}, {"member": "TiSi: Pt on the Ti site", "note": "Defects add very much in this crystal, as they do in semimetals. The value is only the slope at vanishing concentration, with the pure, cold crystal's Fermi level. A whole at.% would shift and blur the bands, and may add far less, as it may at room temperature.", "r²SCAN": 202.0, "PBEsol": 183.0, "RPBE": 192.0, "LAK": 204.0}, {"member": "VSi2: Pt on the Si site", "note": "Defects add very much in this crystal, as they do in semimetals. The value is only the slope at vanishing concentration, with the pure, cold crystal's Fermi level. A whole at.% would shift and blur the bands, and may add far less, as it may at room temperature.", "r²SCAN": 69.6, "PBEsol": 63.4, "RPBE": 65.2, "LAK": 76.5}, {"member": "VSi2: Pt on the V site", "note": "Defects add very much in this crystal, as they do in semimetals. The value is only the slope at vanishing concentration, with the pure, cold crystal's Fermi level. A whole at.% would shift and blur the bands, and may add far less, as it may at room temperature.", "r²SCAN": 71.9, "PBEsol": 67.3, "RPBE": 70.0, "LAK": 74.9}, {"member": "WSi2: Pt on the Si site", "note": "Defects add very much in this crystal, as they do in semimetals. The value is only the slope at vanishing concentration, with the pure, cold crystal's Fermi level. A whole at.% would shift and blur the bands, and may add far less, as it may at room temperature. The small cell's value is 22% higher, so the large one's may not have converged. In r²SCAN, PBEsol, RPBE and LAK the program warns that the defect's disturbance fills the supercell.", "r²SCAN": 164.0, "PBEsol": 144.0, "RPBE": 151.0, "LAK": 181.0}, {"member": "WSi2: Pt on the W site", "note": "Defects add very much in this crystal, as they do in semimetals. The value is only the slope at vanishing concentration, with the pure, cold crystal's Fermi level. A whole at.% would shift and blur the bands, and may add far less, as it may at room temperature.", "r²SCAN": 123.0, "PBEsol": 105.0, "RPBE": 97.4, "LAK": 132.0}], "agreement": {"margin": 0.1, "PBEsol against r²SCAN": {"on_each_member's_sign": {"agree": 12, "disagree": 0}, "on_each_pair's_order": {"agree": 65, "disagree": 1}, "mean_difference": -43.7, "mean_absolute_difference_as_percent_of_the_mean_size": 22.5, "mean_absolute_difference_in_changes_between_members_as_percent_of_their_mean_size": 37.6}, "RPBE against r²SCAN": {"on_each_member's_sign": {"agree": 12, "disagree": 0}, "on_each_pair's_order": {"agree": 65, "disagree": 1}, "mean_difference": -37.1, "mean_absolute_difference_as_percent_of_the_mean_size": 20.8, "mean_absolute_difference_in_changes_between_members_as_percent_of_their_mean_size": 36.4}, "LAK against r²SCAN": {"on_each_member's_sign": {"agree": 11, "disagree": 0}, "on_each_pair's_order": {"agree": 52, "disagree": 3}, "mean_difference": 14.4, "mean_absolute_difference_as_percent_of_the_mean_size": 10.3, "mean_absolute_difference_in_changes_between_members_as_percent_of_their_mean_size": 18.6}}}]}